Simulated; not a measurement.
{"series": "Core levels of the products of the adsorption of the compounds MH4 on bare NiSi(010), in the setting Pnma, whose b is the shortest axis", "what_changes": "the central atom M", "about": "These values are gathered from the members' own records, and the series may have further members that aren't given here. A pair of members is compared in the methods that have both. The methods disagree on it if two put it in opposite orders, each by more than any stated margin, and it's otherwise too close to tell if one is within that margin. Signs are counted likewise. A percentage is null where the mean size is within the margin. Agreement between methods doesn't show that they're right.", "quantities": [{"quantity": "shift of the named atom's line from the free molecule's, in eV", "methods_and_checks": ["Plane-wave PAW DFT in VASP 6.6.1, as the difference of total energies with and without a core hole, corrected on a surface for the hole's periodic images. Each functional takes the same structure, which r²SCAN+rVV10 in our DFT code relaxed, mostly from a learned potential's proposal. Each element's binding energies are tied to one measured line, so the functionals' agreement on their size shows little, and it's their changes between members that test them. The runs have a frozen core, and on our test molecules r²SCAN's 2p shifts of Al, Si, P and S were on average 6 to 7% larger than all-electron PySCF's, by up to 0.6 eV, and some metals' were off by as large a share or more. A small shift whose initial- and final-state parts nearly cancel can be off by a larger one. A member with unlike atoms of an element gives the sort that its note names. Unless the quantity names an element, that atom can be of another element from one member to the next, as the one that binds comes first. Outside metals each face has its own zero, its vacuum level, so a change of binding energy between faces includes that of their potentials, and spectra wouldn't show it as it stands. Members can differ in their site and coverage, and their own records have the known errors."], "members": [{"member": "SiH4", "note": "2p3/2 of Si in SiH3, bonded to 3 H, and to 2 Ni and Si of the surface; counted from free SiH4's Si bonded to 4 H; its sort is unchecked against measurements", "r²SCAN": -2.24, "RPBE": -2.42, "PBEsol": -2.19}, {"member": "GeH4", "note": "3d5/2 of Ge in GeH3, bonded to 3 H, and to Si and 2 Ni of the surface; counted from free GeH4's Ge bonded to 4 H; its sort is unchecked against measurements", "r²SCAN": -2.35, "RPBE": -2.47, "PBEsol": -2.31}], "agreement": {"margin": 0.1, "all methods": {"on_each_member's_sign": {"agree": 2, "disagree": 0}, "on_each_pair's_order": {"agree": 0, "disagree": 0, "too_close_to_tell": 1}}, "RPBE against r²SCAN": {"on_each_member's_sign": {"agree": 2, "disagree": 0}, "on_each_pair's_order": {"agree": 0, "disagree": 0, "too_close_to_tell": 1}, "mean_difference": -0.15, "mean_absolute_difference_as_percent_of_the_mean_size": 6.5, "mean_absolute_difference_in_changes_between_members_as_percent_of_their_mean_size": 54.5}, "PBEsol against r²SCAN": {"on_each_member's_sign": {"agree": 2, "disagree": 0}, "on_each_pair's_order": {"agree": 1, "disagree": 0}, "mean_difference": 0.045, "mean_absolute_difference_as_percent_of_the_mean_size": 2.0, "mean_absolute_difference_in_changes_between_members_as_percent_of_their_mean_size": 9.1}}}, {"quantity": "shift from the substrate's own line, of a surface atom that the species has changed, in eV", "methods_and_checks": ["Plane-wave PAW DFT in VASP 6.6.1, as the difference of total energies with and without a core hole, corrected on a surface for the hole's periodic images. Each functional takes the same structure, which r²SCAN+rVV10 in our DFT code relaxed, mostly from a learned potential's proposal. Each element's binding energies are tied to one measured line, so the functionals' agreement on their size shows little, and it's their changes between members that test them. The runs have a frozen core, and on our test molecules r²SCAN's 2p shifts of Al, Si, P and S were on average 6 to 7% larger than all-electron PySCF's, by up to 0.6 eV, and some metals' were off by as large a share or more. A small shift whose initial- and final-state parts nearly cancel can be off by a larger one. A member with unlike atoms of an element gives the sort that its note names. Unless the quantity names an element, that atom can be of another element from one member to the next, as the one that binds comes first. Outside metals each face has its own zero, its vacuum level, so a change of binding energy between faces includes that of their potentials, and spectra wouldn't show it as it stands. Members can differ in their site and coverage, and their own records have the known errors."], "members": [{"member": "SiH4", "note": "2p3/2 of surface Ni bonded to H and 5 Si, and to Si of the species; its sort is unchecked against measurements", "r²SCAN": -0.56, "RPBE": -0.53, "PBEsol": -0.5}, {"member": "GeH4", "note": "2p3/2 of surface Ni bonded to H and 5 Si, and to Ge of the species; its sort is unchecked against measurements", "r²SCAN": -0.62, "RPBE": -0.58, "PBEsol": -0.56}], "agreement": {"margin": 0.1, "all methods": {"on_each_member's_sign": {"agree": 2, "disagree": 0}, "on_each_pair's_order": {"agree": 0, "disagree": 0, "too_close_to_tell": 1}}, "RPBE against r²SCAN": {"on_each_member's_sign": {"agree": 2, "disagree": 0}, "on_each_pair's_order": {"agree": 0, "disagree": 0, "too_close_to_tell": 1}, "mean_difference": 0.035, "mean_absolute_difference_as_percent_of_the_mean_size": 5.9, "mean_absolute_difference_in_changes_between_members_as_percent_of_their_mean_size": null}, "PBEsol against r²SCAN": {"on_each_member's_sign": {"agree": 2, "disagree": 0}, "on_each_pair's_order": {"agree": 0, "disagree": 0, "too_close_to_tell": 1}, "mean_difference": 0.06, "mean_absolute_difference_as_percent_of_the_mean_size": 10.2, "mean_absolute_difference_in_changes_between_members_as_percent_of_their_mean_size": null}}}]}